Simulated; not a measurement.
{"formula": "Ta5Ru6Sn", "space_group": "P2/m", "property": "Mössbauer parameters", "of": {"nucleus": "99Ru"}, "method": {"name": "r²SCAN", "program": "dft", "known_error": "In our tests its isomer shifts missed 11 measured ones by 0.06 mm/s on average, of a range of 1.9."}, "notes": ["The parameters are for atoms at rest. Velocities are for the γ ray of 89.4 keV. The coupling is eQVzz, for the excited level's tabulated quadrupole moment Q of +231 mb (Stone, IAEA, INDC(NDS)-0833, 2021). A site's number counts its element's sites in the structure's order.", "The isomer shift is against Ru metal, from the density at the nucleus by a straight line that is fitted to the measured shifts of 11 sites. Four of those are complex ions, which we calculated in salts of our own choice. We haven't compared this nucleus's calculated couplings with measured ones.", "Spin–orbit coupling is left out, which can move the gradients at and beside Ta and Sn. In our tests it moved some heavy elements' by next to nothing, and Bi's in Bi₂Se₃ by over half."], "structure": {"cell": {"a": 4.53, "b": 6.099, "c": 7.065, "beta": 103.75}, "sites": [["Ta", "1a", 0, 0, 0], ["Ta", "2m", 0.3538, 0, 0.6574], ["Ta", "2n", 0.3529, 0.5, 0.6585], ["Ru", "2j", 0.5, 0.2453, 0], ["Ru", "4o", 0.13, 0.2477, 0.3216], ["Sn", "1b", 0, 0.5, 0]], "relaxed_in": "r²SCAN", "starting_structure": "a calculated one from the Alexandria database"}, "values": {"sites": {"Ru1": {"isomer_shift_mm_per_s": -0.26, "quadrupole_coupling_mm_per_s": 0.24, "Vzz_1e21_V_per_m2": 3.05, "asymmetry": 0.61, "Vzz_axis": "at 35° to its shortest bond (to Ta)"}, "Ru2": {"isomer_shift_mm_per_s": -0.09, "quadrupole_coupling_mm_per_s": -0.17, "Vzz_1e21_V_per_m2": -2.2, "asymmetry": 0.79, "Vzz_axis": "at 51° to its shortest bond (to Ta)"}}, "mean_isomer_shift_mm_per_s": -0.15}, "ground_state": {"method": "r²SCAN", "program": "dft", "energy_above_hull_meV_per_atom": 42, "magnetic_order": "none"}, "notes_on_the_results": {"notes": ["By Löwdin's projections, Ru1's d orbitals hold 7.43 electrons, and dxy + dx²−y² − (dxz + dyz)/2 − dz² is +0.01, with z along the axis of Vzz; Ru2's d orbitals hold 7.37 electrons, and dxy + dx²−y² − (dxz + dyz)/2 − dz² is −0.09, with z along the axis of Vzz. These counts move charge from anions to cations, so they compare only between sites with like neighbours, and to about 0.03 electron. A positive imbalance makes Vzz more positive, but uneven p orbitals, which aren't counted, often outweigh it."]}, "run_times": {"this_property": ["r²SCAN single point with electric field gradients, 2 runs (12 atoms): 15 s (504 k-points) and 27 s (980 k-points) on 16 vCPUs (AMD EPYC).", "r²SCAN single point (12 atoms, 504 k-points): 19 s on 16 vCPUs (AMD EPYC).", "Together these used 16 vCPU-minutes."]}}